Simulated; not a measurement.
{"what": "The least recoil energy that knocks O off a surface, as in sputtering and in the ion step of plasma atomic layer etching", "surface": "a rearranged form of bare β-Ga₂O₃(010)", "kick": "It's given to the O atom, 25° from the outward normal, towards one azimuth that was drawn at random from those with no atom straight ahead.", "series": "Other records change the material, its ending, the modifier, its coverage, the kicked atoms or the angle.", "method": "Born–Oppenheimer molecular dynamics in plane-wave PAW DFT, with r²SCAN in VASP, a cutoff of 400 eV and no dipole correction. It has Γ alone, Gaussian smearing of 0.08 eV, whose free energy it follows, and the PAW files Ga_d and O.", "search": "The kicked atoms are given one common velocity, and the rest start still, at 0 K. Velocity Verlet moves them on VASP's forces, with no thermostat and a time step that keeps each move under about 0.1 Å. As bonds stretch, the electrons are solved again from spin-polarised starts, and a lower state is taken. A trial near the threshold then goes back to about where that state became the lower. The energy that it still gains is added to the outward motion of the kicked atoms and their ligands. A trial ends once the leading atom has turned back, or has come clear, with whatever it carries, by 2.5 Å more than the covalent radii's sum and at least 4 Å, or by 0.8 Å less once it's over the whole slab and pulled by under 0.2 eV/Å. One that does neither in 1.6 ps or 700 steps, or that nears the slab's next image, counts as not leaving. One that is clear counts as leaving if it has energy to spare. That is its kinetic energy along the normal, less the binding that remains and the numerical drift of the total energy, of which a hot molecule, or one with atoms that weren't kicked, is charged only its rise's share. The binding comes from the slab and the fragment calculated apart, each neutral and as it stands. Kicks are tried until one that takes it off and one that doesn't lie within 6%. That assumes that a stronger kick never does less, which can fail where the atom runs into others or can take them with it. Where that seemed likely, a weaker kick was tried too.", "limits": "This is one site and one direction, and counts only the first flight. What leaves is taken to be neutral, and the electrons stay in their lowest state that was found. Their total spin is free to change, which a real flight may be too quick for, and would then cost more. There are no vibrations, which would spread the threshold, and no spin–orbit coupling, which would lower it for a heavy open-shell atom. It isn't the ion energy at which sputtering begins, since an ion passes on only part of its energy, and that has to be turned outwards.", "check_against_measurements": "Three thresholds in r²SCAN were checked against electron-beam damage. A threshold's largest part is the energy to free an atom, which was checked by 24 elements' cohesive energies, without zero-point or spin–orbit terms. In r²SCAN those are a mean of 0.36 eV (6%) off, and the differences between elements 0.51 eV (25%), of which 94% have the right sign. The three thresholds meet the marks that were set beforehand, and those differences miss theirs, of 20%. Neither check has a surface of this sort, so it's unchecked.", "slab": "Ga₄₈O₇₂, over 137 Å². The slab was cut from the bulk crystal, with 6 planes, of which the lowest 2 are held. Its back is bare and relaxed. All that, and any count in its name, describes the surface as it was first made. A further search with nothing added, on learned potentials and then in DFT, found a rearranged form, which is the start here. Its energy against the first, in eV a cell, is -1.19 in r²SCAN+rVV10, -2.11 in RPBE and -1.30 in rev-vdW-DF2. Back bonds broken: 10 Ga–O. New ones: 14 Ga–O. A real surface needn't have this form. Its lattice is r²SCAN+rVV10's, from our DFT code. Its free atoms were relaxed in r²SCAN in VASP, to a largest force of 0.03 eV/Å.", "threshold_in_r²SCAN": {"eV": 9.01, "between_eV": [8.882, 9.37], "found": "where the spare energy vanishes, by interpolation", "the_O_leaves_just_above_it_as": "O", "ratio_to_the_frozen_removal_energy": 1.42, "note": "After a kick of 8.882 eV, O comes clear, but too slowly along the normal to get away. It then still has 1.2 eV of sideways motion, and wasn't followed further, so it might bounce off, and a kick under this threshold remove it in the end."}, "the_kicked_atoms": {"about": "In r²SCAN, before the kick. Bonds are judged by distance, up to 1.25 times the covalent radii's sum, but none is counted between a compound's cations, and only one for an H on a non-metal. Bader's charges scatter by about 0.1 e between like atoms.", "kicked_mass_Da": 16.0, "depth_of_the_O_under_the_highest_atom_Å": 0.0, "bonds_to_the_rest_Å": {"O–Ga": [1.83, 1.84]}, "Bader_charges_e": {"the_kicked_O": -1.18, "mean_of_the_atoms_that_hold_it": {"Ga": 1.87}}, "the_slab's_gap_on_these_k_points_eV": 1.99}, "frozen_removal_energy": {"about": "The energy to take the kicked atoms far away with every atom frozen, theirs and the slab's, as single points on the r²SCAN structure. The slab and the free atoms are each neutral, and each the lowest that a few starting spins led to. The other methods start from r²SCAN's electronic states, and only rVV10 has long-range dispersion. Nothing relaxes, so it's more than a desorption energy.", "eV": {"r²SCAN": 6.33, "r²SCAN+rVV10": 6.38, "PBEsol": 6.65, "RPBE": 5.84, "HSE06": 6.22}, "the_methods": "agree that it costs energy", "spread_eV": 0.81, "spread_%_of_r²SCAN's": 12.8, "moments_in_r²SCAN_μB": {"free O": 2, "the slab that is left": 0.0}}, "trials_in_r²SCAN": [{"kick_eV": 8.882, "outcome": "O comes clear, but would fall back", "after_fs": 100, "steps_calculated": 69, "highest_rise_Å": 3.33, "kinetic_energy_along_the_normal_eV": 0.05, "binding_that_remains_eV": 0.1, "spare_eV": -0.13, "gained_by_changes_of_spin_state_eV": 0.02, "drift_of_the_total_energy_%_of_the_kick": 0.8}, {"kick_eV": 9.37, "outcome": "O leaves", "after_fs": 73, "steps_calculated": 60, "highest_rise_Å": 3.52, "kinetic_energy_along_the_normal_eV": 0.52, "binding_that_remains_eV": 0.11, "spare_eV": 0.35, "gained_by_changes_of_spin_state_eV": 0.03, "drift_of_the_total_energy_%_of_the_kick": 0.6}, {"kick_eV": 10.11, "outcome": "O leaves", "after_fs": 60, "steps_calculated": 55, "highest_rise_Å": 3.56, "kinetic_energy_along_the_normal_eV": 1.29, "binding_that_remains_eV": 0.1, "spare_eV": 1.14, "gained_by_changes_of_spin_state_eV": 0.05, "drift_of_the_total_energy_%_of_the_kick": 0.5}], "the_slowest_flight_that_left": {"about": "In r²SCAN, after the kick of 9.37 eV. The rise, the kinetic energy and the pull are along the normal, for the centre of mass of the kicked atoms with any ligands that hung on them, less any that have broken away. Their moment is that within the PAW spheres, which hold only part of it.", "columns": ["fs", "rise_Å", "kinetic_energy_eV", "the_cell's_potential_energy_eV", "pull_back_eV_per_Å", "moment_μB"], "rows": [[6.11, 0.57, 6.37, 1.58, 3.42, 0.0], [11.99, 1.05, 4.67, 3.25, 3.21, 0.53], [18.6, 1.5, 3.3, 4.29, 2.88, 0.71], [28.5, 2.06, 2.01, 5.19, 2.1, 1.1], [39.74, 2.54, 1.17, 5.85, 1.36, 1.26], [53.99, 3.01, 0.71, 6.4, 0.62, 1.4], [73.08, 3.52, 0.52, 6.76, 0.19, 1.5]], "hardest_pull_eV_per_Å": 3.89, "at_a_rise_of_Å": 0.89, "as_O_comes_clear": {"angle_from_the_normal_deg": 60, "kinetic_energy_of_its_sideways_motion_eV": 1.57, "kinetic_energy_of_the_slab_eV": 0.58, "largest_move_of_an_atom_of_the_slab_Å": 0.55}}, "least_energy_of_a_particle_that_could_give_the_kick": {"about": "By the kinematics of one elastic head-on collision, from the r²SCAN threshold. They hold only for one direct hit from behind the atom, as by an electron that has crossed a thin foil, and aren't thresholds for a plasma's ions.", "an_ion_eV": {"He": 14.1, "Ne": 9.14, "Ar": 11.0, "Kr": 16.7, "Xe": 23.3}, "an_electron_keV": 62.0}, "tests_of_the_method": {"The frozen removal energy in r²SCAN on a shifted 2×2 mesh": {"eV": 6.42, "difference_eV": 0.09, "difference_%": 1.5}}, "structure": {"about": "In Å, with atoms counted from 0.", "cell": [[11.595, 0.0, 0.0], [-2.913, 11.854, 0.0], [0.0, 0.0, 23.2]], "symbols": ["Ga", "Ga", "Ga", "Ga", "Ga", "Ga", "Ga", "Ga", "O", "O", "O", "O", "O", "O", "O", "O", "O", "O", "O", "O", "Ga", "Ga", "Ga", "Ga", "Ga", "Ga", "Ga", "Ga", "O", "O", "O", "O", "O", "O", "O", "O", "O", "O", "O", "O", "Ga", "Ga", "Ga", "Ga", "O", "O", "O", "O", "O", "O", "Ga", "Ga", "Ga", "Ga", "O", "O", "O", "O", "O", "Ga", "Ga", "Ga", "Ga", "O", "O", "O", "Ga", "Ga", "Ga", "Ga", "O", "O", "O", "O", "O", "O", "O", "O", "O", "O", "Ga", "Ga", "Ga", "Ga", "O", "O", "O", "O", "O", "O", "Ga", "Ga", "Ga", "Ga", "O", "O", "O", "O", "O", "Ga", "Ga", "Ga", "Ga", "O", "O", "O", "Ga", "Ga", "Ga", "Ga", "O", "O", "O", "O", "O", "O", "O", "O", "O", "O"], "positions": [[2.92, 7.38, 2.366], [8.718, 7.38, 2.366], [-0.049, 4.481, 2.366], [5.748, 4.481, 2.366], [1.456, 10.06, 2.404], [7.253, 10.06, 2.404], [1.415, 1.8, 2.404], [7.212, 1.8, 2.404], [-1.263, 7.878, 2.001], [4.535, 7.878, 2.001], [4.134, 3.983, 2.0], [9.931, 3.983, 2.0], [1.372, 8.219, 2.035], [7.17, 8.219, 2.035], [1.499, 3.641, 2.036], [7.296, 3.641, 2.036], [1.456, 0.069, 2.014], [7.253, 0.069, 2.014], [1.416, 11.791, 2.014], [7.213, 11.791, 2.014], [4.34, 0.983, 3.488], [10.137, 0.983, 3.488], [-1.469, 10.877, 3.488], [4.329, 10.877, 3.488], [3.006, 4.064, 3.47], [8.803, 4.064, 3.47], [-0.135, 7.796, 3.471], [5.663, 7.796, 3.471], [0.068, 2.008, 3.723], [5.866, 2.008, 3.723], [2.803, 9.852, 3.722], [8.6, 9.852, 3.722], [2.818, 2.07, 3.684], [8.616, 2.07, 3.684], [0.053, 9.79, 3.684], [5.85, 9.79, 3.684], [0.099, 5.854, 3.574], [5.896, 5.854, 3.574], [2.772, 6.006, 3.574], [8.57, 6.006, 3.574], [2.857, 6.94, 5.203], [0.017, 4.921, 5.203], [1.515, 9.952, 5.204], [1.353, 1.906, 5.201], [-1.303, 7.763, 5.086], [4.176, 4.099, 5.084], [1.292, 7.968, 5.154], [1.58, 3.893, 5.152], [1.479, -0.026, 5.128], [4.309, 0.031, 5.127], [4.356, 1.058, 6.675], [-1.487, 10.803, 6.677], [3.049, 4.078, 6.639], [-0.18, 7.784, 6.644], [0.143, 1.971, 6.697], [2.785, 2.077, 6.63], [0.084, 9.783, 6.635], [0.047, 5.887, 6.751], [2.829, 5.975, 6.752], [2.869, 6.988, 8.337], [0.002, 4.87, 8.332], [1.43, 9.961, 8.093], [1.437, 1.906, 8.086], [-1.382, 8.015, 8.146], [4.255, 3.841, 8.141], [-1.467, 11.84, 8.203], [3.081, 3.821, 9.69], [-0.026, 11.862, 9.422], [4.338, 5.926, 10.926], [-0.206, 8.036, 9.692], [7.353, 3.804, 8.307], [5.806, 6.038, 9.69], [2.87, 5.815, 9.69], [1.319, 8.06, 8.317], [2.724, 9.893, 6.702], [1.419, 11.881, 8.205], [-0.406, 13.68, 9.691], [4.045, 4.136, 11.218], [0.354, 10.043, 9.691], [4.627, 7.716, 11.22], [8.654, 6.94, 5.203], [5.814, 4.921, 5.203], [7.312, 9.952, 5.204], [7.15, 1.906, 5.201], [4.494, 7.763, 5.086], [9.974, 4.099, 5.084], [7.089, 7.967, 5.154], [7.378, 3.893, 5.152], [7.276, -0.026, 5.128], [10.106, 0.031, 5.127], [10.154, 1.058, 6.675], [4.311, 10.803, 6.677], [8.847, 4.077, 6.639], [5.617, 7.783, 6.644], [5.941, 1.971, 6.697], [8.582, 2.076, 6.63], [5.881, 9.783, 6.635], [5.845, 5.887, 6.751], [8.626, 5.975, 6.752], [8.666, 6.988, 8.337], [5.799, 4.87, 8.332], [7.228, 9.961, 8.093], [7.234, 1.906, 8.086], [4.415, 8.016, 8.146], [10.052, 3.841, 8.141], [4.331, 11.84, 8.203], [8.878, 3.821, 9.69], [5.772, 11.862, 9.422], [10.135, 5.926, 10.926], [5.591, 8.036, 9.692], [13.15, 3.804, 8.307], [11.604, 6.038, 9.69], [8.668, 5.815, 9.689], [7.116, 8.06, 8.317], [8.522, 9.893, 6.702], [7.217, 11.881, 8.205], [5.392, 13.68, 9.691], [9.843, 4.136, 11.218], [6.151, 10.043, 9.691], [10.424, 7.716, 11.22]], "held_atoms": [0, 1, 2, 3, 4, 5, 6, 7, 8, 9, 10, 11, 12, 13, 14, 15, 16, 17, 18, 19, 20, 21, 22, 23, 24, 25, 26, 27, 28, 29, 30, 31, 32, 33, 34, 35, 36, 37, 38, 39], "kicked_atoms": [79], "direction_of_the_kick": [-0.381, -0.183, 0.906], "moves_of_over_0.2_Å_by_the_end_of_the_trial_at_9.37_eV": {"Ga 68": [-0.23, -0.05, 0.49], "O 71": [-0.14, 0.14, 0.23], "O 72": [-0.01, 0.15, 0.17], "O 79": [-1.73, -2.66, 3.52], "Ga 100": [-0.04, 0.12, 0.18]}}, "run_times": ["r²SCAN relaxation in VASP (120 atoms): 1,252 s on 32 vCPUs (AMD EPYC).", "single point in VASP (r²SCAN), 7 runs (119 to 120 atoms): 253 to 1,177 s each on 32 vCPUs (AMD EPYC, Intel Xeon).", "single points of a free atom or molecule in VASP, in several spin states (r²SCAN) (1 atoms): 37 s on 16 vCPUs (AMD EPYC).", "a leg of a r²SCAN trajectory in VASP, 10 runs (120 atoms): 2,327 to 5,857 s each on 32 vCPUs (AMD EPYC, Intel Xeon).", "single points in VASP (r²SCAN, r²SCAN+rVV10, PBEsol, RPBE), 2 runs (119 to 120 atoms): 335 to 391 s each on 32 vCPUs (AMD EPYC).", "single points of a free atom or molecule in VASP, in several spin states (r²SCAN, r²SCAN+rVV10, PBEsol, RPBE) (1 atoms): 45 s on 16 vCPUs (AMD EPYC).", "r²SCAN single point in VASP, with Bader's charges by critic2 (120 atoms): 233 s on 32 vCPUs (AMD EPYC).", "single points in VASP (r²SCAN, HSE06), 2 runs (119 to 120 atoms): 1,118 to 1,524 s each on 32 vCPUs (AMD EPYC).", "single points of a free atom or molecule in VASP, in several spin states (r²SCAN, HSE06) (1 atoms): 55 s on 16 vCPUs (AMD EPYC)."]}